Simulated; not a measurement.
{"material": "amorphous SiO₂/largely crystalline HfO₂ with an oxide layer of 50% Li and 50% Mg", "family": "dipole layers between amorphous silica and largely crystalline hafnia", "design": {"dopant": "Li", "codopant": "Mg", "share": 50}, "added_cations_1e14_per_cm2": {"Li": 3.63, "Mg": 3.63}, "method": "Learned potentials made this structure. NEP89 quenched the two films, and PET-MAD relaxed them, and then, with every mass set to 25 u, melted the middle of the stack at 5000 K, held it at 3200 K for 4.5 ps, cooled it to 1400 K in 9 ps and then to 100 K, and relaxed it. r²SCAN at 500 eV (PAW, Γ point, dipole correction) then relaxed it for up to 12 steps, towards 0.12 eV/Å. Atoms tagged 0 stayed where the potentials put them, and those tagged 2 moved as one body. The undoped stacks' and crystalline oxides' values were calculated beforehand in the DFT code, with the same PAW files. A threshold shift is the vacuum step of a blank, which is the same stack with a layer of HfO₂, less this stack's.", "check_against_measurements": "This method missed its check: for six elements, differences between mean shifts were 0.32 V off, where 0.25 was allowed and predicting no change gives 0.44. That supports a large change's direction, and not its size. The other quantities are unchecked. No measured shift was compared for Li.", "limits": "There is no silicon channel, gate metal or fixed charge, and the layer was put at the interface by hand. The potentials have no explicit long-range electrostatics. PET-MAD's energies favour large dipoles more than r²SCAN's do, so it probably exaggerates differences between layers. The slab's free faces can set its gap. The melt's height is fixed by an assumed volume for each oxide, which the added thickness mostly repeats.", "note": "This is one small glass. Its step scatters from glass to glass by 0.6 to 1.2 V, depending on the layer, so only the mean of many is a prediction. A state's shares are as the DFT code divides it among the atoms, and another division would give other shares.", "zero_of_the_shifts": "The blank only adds HfO₂ to HfO₂, which should shift nothing, yet its vacuum step lies 0.26 ± 0.05 V from that of the stack with no layer, for an unknown cause. So the zero of these shifts is unsure by about that much, and those from the blank were mostly more negative than the measured ones.", "threshold_shift_of_all_cells_V": {"mean": -0.678, "standard_error": 0.085, "cells": 128, "mean_from_the_stack_with_no_layer": -0.414}, "r2SCAN": {"vacuum_step_hafnia_less_silica_eV": -1.389, "slab_gap_eV": 3.033, "highest_filled_state_shares": {"O": 0.93, "Si": 0.04, "Hf": 0.0, "Mg": 0.0, "Li": 0.02}, "lowest_empty_state_shares": {"O": 0.41, "Si": 0.01, "Hf": 0.55, "Mg": 0.01, "Li": 0.01}, "threshold_shift_V": 0.842, "largest_force_left_eV_per_angstrom": 0.067, "dopants": {"Li": {"effective_coordination_number": 2.39, "oxygen_bond_angstrom": 1.91, "share_of_its_oxygens_on_Si": 0.64, "share_of_its_oxygens_on_Hf": 0.73}, "Mg": {"effective_coordination_number": 4.31, "oxygen_bond_angstrom": 2.047, "share_of_its_oxygens_on_Si": 0.38, "share_of_its_oxygens_on_Hf": 0.69}}, "Si_O_Si_bridges": 42, "oxygens_on_one_Si": 12, "O_O_bonds": 0}, "structure_from_the_learned_potentials": {"cell_angstrom": [10.5, 10.5, 28.0], "elements": "O O Si Si O O O O O Si O O O Si Si Si O O Si O Si O O Si O Si O Si O O O O O O O Si Si O Si O Si Si Si O O O Si Si O Si O O O O Si O O Si O O O O O O Si O O O O O Si O Hf O O O O Hf Hf Hf O O O O O Hf O Hf O Hf O O O O Hf Hf O O Hf O O O Hf Hf Hf O O O O Hf O O Hf O O Hf Hf O O O O O O O O Hf O Hf O O O O Hf O O O Hf Hf O Hf O O Hf O O Mg Mg Li Li Mg Li Mg O O Li O O O", "tags": "01011100010100111110101100111011011000000010000101000001101110110101001122121222111121212111222212121112122211222112112212211112111212212221121211111111111111", "positions_angstrom": [[4.548, 9.423, 6.43], [9.852, 3.473, 9.514], [1.286, 8.733, 9.039], [0.764, 2.691, 9.782], [3.737, 9.78, 15.112], [5.022, 10.127, 11.764], [8.358, 1.677, 8.6], [8.595, 7.397, 7.894], [8.01, 4.345, 7.706], [4.752, 6.05, 10.358], [7.079, 8.586, 5.941], [1.007, 1.748, 11.074], [4.397, 6.359, 8.817], [4.321, 5.8, 7.321], [7.557, 7.665, 13.547], [4.965, 8.532, 12.164], [8.898, 8.671, 10.263], [5.935, 2.24, 12.254], [8.507, 5.49, 11.894], [0.946, 1.65, 8.583], [9.322, 7.331, 9.381], [2.76, 8.645, 8.352], [6.032, 1.267, 9.921], [4.176, 0.519, 16.08], [8.089, 6.135, 5.714], [7.242, 4.876, 6.361], [7.54, 0.058, 11.681], [6.14, 0.807, 11.462], [3.634, 7.982, 12.864], [6.336, 0.711, 5.458], [5.194, 4.69, 13.238], [3.407, 5.669, 11.218], [6.229, 2.314, 7.498], [5.322, 7.472, 10.974], [9.744, 5.56, 12.917], [0.662, 1.818, 6.972], [0.393, 9.435, 6.365], [3.767, 2.085, 8.432], [6.037, 2.273, 5.9], [2.039, 2.406, 6.396], [8.977, 3.139, 8.169], [6.831, 1.205, 8.498], [1.093, 0.206, 11.576], [0.237, 0.528, 6.066], [6.647, 10.227, 7.877], [4.456, 2.57, 5.759], [3.451, 2.866, 7.015], [8.788, 9.545, 11.628], [1.895, 8.942, 5.923], [2.519, 4.241, 11.396], [9.952, 2.892, 6.887], [6.951, 3.549, 5.389], [3.434, 4.455, 7.297], [9.718, 8.455, 5.771], [8.378, 7.651, 6.306], [1.394, 8.515, 16.683], [1.793, 3.938, 9.99], [3.227, 8.516, 6.778], [10.058, 10.418, 11.942], [7.693, 4.077, 11.984], [1.957, 0.126, 12.937], [3.613, 6.975, 6.45], [7.364, 6.473, 12.516], [5.631, 4.682, 10.623], [6.135, 9.835, 6.38], [8.911, 6.089, 10.392], [0.512, 7.299, 9.216], [8.739, 8.597, 12.955], [0.296, 9.447, 7.978], [5.799, 5.492, 6.755], [6.043, 3.937, 12.073], [1.474, 9.565, 10.439], [1.502, 0.172, 21.082], [5.336, 8.926, 20.602], [1.542, 6.868, 14.178], [0.133, 0.176, 22.554], [0.49, 2.801, 14.028], [9.339, 1.922, 22.182], [1.501, 7.172, 21.08], [9.339, 8.92, 22.184], [6.472, 5.568, 16.818], [5.796, 0.737, 15.884], [8.911, 0.278, 15.307], [8.933, 5.934, 17.789], [5.382, 7.175, 22.56], [7.617, 7.293, 17.141], [8.193, 0.172, 22.61], [7.88, 4.093, 17.364], [2.614, 1.922, 20.798], [0.191, 5.206, 18.485], [6.512, 3.952, 18.843], [7.919, 7.445, 15.08], [0.134, 7.175, 22.555], [8.193, 3.673, 22.609], [4.086, 8.921, 22.185], [6.75, 7.172, 21.087], [3.965, 6.86, 15.353], [0.086, 5.428, 20.597], [9.758, 2.124, 15.454], [7.862, 1.922, 20.798], [0.835, 2.247, 16.648], [9.001, 8.772, 17.364], [0.49, 4.855, 14.475], [1.501, 3.672, 21.081], [5.136, 9.137, 18.518], [8.193, 7.171, 22.611], [5.382, 0.174, 22.559], [7.862, 5.423, 20.797], [1.636, 4.928, 12.559], [5.19, 5.531, 18.457], [7.864, 8.922, 20.798], [5.382, 3.674, 22.561], [4.085, 5.422, 22.187], [9.414, 3.546, 18.517], [1.434, 3.644, 18.942], [4.086, 1.921, 22.187], [7.582, 0.25, 16.961], [1.11, 7.107, 18.856], [0.087, 8.926, 20.598], [5.336, 5.427, 20.603], [6.51, 7.249, 18.909], [0.133, 3.674, 22.553], [2.941, 3.673, 22.609], [6.252, 8.835, 16.766], [3.426, 1.885, 15.596], [0.242, 1.893, 18.547], [9.274, 0.776, 17.957], [6.751, 0.171, 21.087], [6.672, 10.458, 18.824], [3.571, 4.936, 17.531], [1.039, 5.405, 16.624], [2.941, 0.172, 22.609], [2.558, 6.819, 16.836], [0.086, 1.927, 20.596], [2.615, 8.922, 20.794], [1.249, 0.126, 18.935], [9.338, 5.422, 22.183], [6.75, 3.673, 21.087], [5.335, 1.928, 20.603], [3.396, 5.814, 13.704], [2.571, 4.371, 14.801], [2.94, 7.172, 22.608], [0.311, 8.963, 18.287], [2.614, 5.422, 20.796], [9.339, 4.148, 15.56], [5.117, 8.449, 15.204], [2.558, 3.46, 16.622], [6.174, 2.332, 15.115], [4.105, 2.243, 10.094], [2.444, 2.16, 13.694], [9.409, 8.981, 15.26], [2.348, 8.943, 14.049], [3.985, 10.475, 17.62], [7.714, 2.34, 16.391], [0.744, 6.585, 12.332], [6.088, 8.43, 13.437], [3.295, 2.97, 11.962], [3.997, 7.415, 18.168]]}, "structure_after_r2SCAN": {"cell_angstrom": [10.5, 10.5, 28.0], "elements": "O O Si Si O O O O O Si O O O Si Si Si O O Si O Si O O Si O Si O Si O O O O O O O Si Si O Si O Si Si Si O O O Si Si O Si O O O O Si O O Si O O O O O O Si O O O O O Si O Hf O O O O Hf Hf Hf O O O O O Hf O Hf O Hf O O O O Hf Hf O O Hf O O O Hf Hf Hf O O O O Hf O O Hf O O Hf Hf O O O O O O O O Hf O Hf O O O O Hf O O O Hf Hf O Hf O O Hf O O Mg Mg Li Li Mg Li Mg O O Li O O O", "tags": "01011100010100111110101100111011011000000010000101000001101110110101001122121222111121212111222212121112122211222112112212211112111212212221121211111111111111", "positions_angstrom": [[4.548, 9.423, 6.43], [9.871, 3.472, 9.508], [1.286, 8.733, 9.039], [0.811, 2.733, 9.745], [3.855, 9.828, 14.849], [4.974, 10.22, 11.683], [8.358, 1.677, 8.6], [8.595, 7.397, 7.894], [8.01, 4.345, 7.706], [4.897, 6.094, 10.31], [7.079, 8.586, 5.941], [1.184, 1.802, 11.023], [4.397, 6.359, 8.817], [4.321, 5.8, 7.321], [7.642, 7.751, 13.344], [4.992, 8.61, 12.026], [8.906, 8.702, 10.151], [6.046, 2.284, 12.23], [8.596, 5.53, 11.8], [0.946, 1.65, 8.583], [9.338, 7.337, 9.341], [2.76, 8.645, 8.352], [6.014, 1.33, 9.892], [4.192, 0.616, 15.774], [8.089, 6.135, 5.714], [7.242, 4.876, 6.361], [7.49, 0.022, 11.567], [6.142, 0.855, 11.418], [3.67, 8.029, 12.697], [6.336, 0.711, 5.458], [5.354, 4.674, 13.183], [3.57, 5.671, 11.172], [6.229, 2.314, 7.498], [5.418, 7.556, 10.85], [9.842, 5.72, 12.783], [0.662, 1.818, 6.972], [0.393, 9.435, 6.365], [3.767, 2.085, 8.432], [6.037, 2.273, 5.9], [2.039, 2.406, 6.396], [8.977, 3.139, 8.169], [6.831, 1.205, 8.498], [1.081, 0.252, 11.509], [0.237, 0.528, 6.066], [6.647, 10.227, 7.877], [4.456, 2.57, 5.759], [3.451, 2.866, 7.015], [8.808, 9.629, 11.466], [1.895, 8.942, 5.923], [2.601, 4.282, 11.25], [9.952, 2.892, 6.887], [6.951, 3.549, 5.389], [3.434, 4.455, 7.297], [9.718, 8.455, 5.771], [8.378, 7.651, 6.306], [1.595, 8.654, 16.239], [1.842, 3.989, 9.863], [3.227, 8.516, 6.778], [9.989, 10.642, 11.666], [7.837, 4.092, 11.941], [1.843, 0.111, 12.912], [3.613, 6.975, 6.45], [7.429, 6.515, 12.377], [5.818, 4.761, 10.563], [6.135, 9.835, 6.38], [8.919, 6.076, 10.281], [0.512, 7.299, 9.216], [8.859, 8.668, 12.779], [0.296, 9.447, 7.978], [5.799, 5.492, 6.755], [6.19, 3.97, 11.993], [1.47, 9.55, 10.439], [1.619, 0.339, 20.708], [5.454, 9.094, 20.228], [1.698, 6.882, 14.068], [0.251, 0.343, 22.18], [0.483, 2.883, 13.771], [9.456, 2.089, 21.808], [1.618, 7.339, 20.706], [9.456, 9.088, 21.81], [6.592, 5.818, 16.497], [5.77, 0.964, 15.512], [8.767, 0.429, 14.876], [9.057, 6.126, 17.443], [5.499, 7.342, 22.187], [7.791, 7.534, 16.889], [8.311, 0.339, 22.236], [7.944, 4.298, 16.969], [2.731, 2.089, 20.424], [0.261, 5.348, 18.15], [6.598, 4.128, 18.48], [8.048, 7.578, 14.863], [0.252, 7.342, 22.181], [8.311, 3.84, 22.235], [4.203, 9.088, 21.812], [6.868, 7.34, 20.713], [4.15, 6.868, 15.082], [0.204, 5.595, 20.223], [9.712, 2.222, 15.208], [7.979, 2.09, 20.424], [0.91, 2.461, 16.311], [9.222, 8.974, 17.075], [0.582, 4.897, 14.274], [1.618, 3.84, 20.707], [5.249, 9.292, 18.178], [8.31, 7.338, 22.237], [5.499, 0.341, 22.185], [7.98, 5.59, 20.424], [1.687, 5.002, 12.358], [5.306, 5.714, 18.094], [7.982, 9.089, 20.424], [5.5, 3.841, 22.187], [4.203, 5.589, 21.813], [9.46, 3.753, 18.199], [1.521, 3.779, 18.575], [4.204, 2.088, 21.814], [7.499, 0.534, 16.53], [1.294, 7.234, 18.473], [0.204, 9.094, 20.224], [5.453, 5.594, 20.229], [6.621, 7.447, 18.584], [0.251, 3.841, 22.179], [3.058, 3.84, 22.235], [6.385, 9.051, 16.433], [3.379, 1.934, 15.322], [0.268, 2.092, 18.16], [9.289, 1.235, 17.25], [6.868, 0.338, 20.713], [6.778, 10.652, 18.46], [3.669, 5.064, 17.234], [1.129, 5.49, 16.329], [3.059, 0.339, 22.235], [2.666, 6.868, 16.468], [0.204, 2.094, 20.222], [2.732, 9.09, 20.42], [1.246, 0.302, 18.536], [9.455, 5.589, 21.809], [6.867, 3.84, 20.713], [5.452, 2.095, 20.229], [3.529, 5.81, 13.489], [2.672, 4.384, 14.563], [3.058, 7.339, 22.234], [0.544, 9.058, 17.873], [2.731, 5.59, 20.422], [9.399, 4.278, 15.314], [5.205, 8.489, 14.978], [2.642, 3.542, 16.4], [6.035, 2.578, 14.643], [3.952, 2.043, 10.118], [2.407, 2.232, 13.541], [9.379, 9.194, 14.864], [2.357, 8.948, 13.998], [4.06, 10.617, 17.333], [7.609, 2.605, 15.934], [0.872, 6.697, 12.212], [6.177, 8.516, 13.236], [3.384, 3.027, 11.841], [4.136, 7.583, 17.754]]}, "run_times": ["melt and quench of 2 cells with the learned potential PET-MAD, 64 runs (158 atoms): 2,810 to 4,881 s each on 4 vCPUs (AMD EPYC, Intel Xeon).", "r²SCAN relaxation, 128 runs (158 atoms): 86 to 916 s each on 16 vCPUs (AMD EPYC, Intel Xeon).", "HSE06 single point, 4 runs (158 atoms): 367 to 1,049 s each on 16 vCPUs (AMD EPYC, Intel Xeon)."]}